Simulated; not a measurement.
{"material": "amorphous La₅₁Al₃₄Zr₁₅ oxynitride with 16% N", "nominal_atomic_percent": {"Al": 13.83, "La": 20.75, "N": 9.49, "O": 49.83, "Zr": 6.1}, "how_its_cells_were_made": "The learned potential PET-MAD-S 1.6 cooled 6 melts of about 98 atoms (starting temperature 3600 to 4300 K) at 79 to 95 K/ps, with its pressure corrected to DFT's, to 45% of their starting temperature, and then to 300 K in a few ps. VASP, in r²SCAN+rVV10 without spin, then relaxed each glass's atoms and volume at 0 K. Springs kept the hot anions from pairing. So fast a quench leaves more disorder than a real glass has, and the composition may really crystallise or unmix.", "cell": "Number 3 of 6. One cell's values scatter about the glass's.", "atoms_in_the_cell": {"Al": 13, "La": 20, "N": 9, "O": 48, "Zr": 6}, "structure": {"method": "A learned potential's quench, last relaxed in r²SCAN+rVV10 by our DFT code.", "cubic_cell_side_angstrom": 11.292, "positions_angstrom": {"Al": [[10.89, 11.27, 5.89], [5.43, 2.89, 4.74], [3.77, 6.34, 9.33], [5.3, 1.59, 1.26], [7.92, 6.51, 5.24], [5.47, 5.2, 6.62], [6.79, 4.81, 2.61], [1.79, 4.71, 10.55], [8.09, 3.31, 0.2], [7.44, 2.81, 7.27], [4.16, 4.87, 1.01], [1.83, 6.56, 1.81], [4.63, 0.15, 3.42]], "La": [[5.24, 0.58, 7.05], [1.95, 1.86, 3.84], [0.45, 7.69, 10.36], [2.13, 2.4, 7.65], [4.82, 7.88, 3.68], [1.36, 9.44, 2.71], [10.6, 4.22, 5.89], [7.95, 9.85, 5.01], [2.38, 9.69, 6.04], [8.33, 1.84, 3.58], [9.11, 7.42, 2.38], [3.55, 9.73, 10.89], [10.34, 0.04, 0.6], [8.41, 9.02, 9.46], [2.5, 5.81, 5.63], [10.35, 2.73, 9.23], [10.86, 4.08, 1.66], [5.19, 3.38, 9.62], [5.63, 8.29, 7.49], [2.41, 1.76, 0.28]], "N": [[6.89, 1.67, 8.57], [4.63, 0.69, 10.9], [4.74, 5.52, 10.67], [9.24, 9.94, 2.3], [6.25, 0.27, 2.51], [11.18, 9.61, 6.76], [7.03, 6.97, 9.23], [2.3, 4.97, 1.08], [10.57, 9.83, 10.02]], "O": [[4.41, 1.41, 4.74], [2.06, 6.16, 9.56], [7.99, 10.77, 11.16], [0.78, 2.14, 1.94], [2.71, 3.39, 9.82], [6.83, 2.27, 5.69], [7.77, 5.74, 3.72], [6.94, 8.57, 3.24], [0.03, 1.01, 7.26], [1.85, 9.21, 9.19], [0.8, 1.06, 9.85], [9.09, 3.26, 7.33], [9.93, 7.06, 8.73], [9.54, 2.34, 0.49], [0.09, 4.35, 10.7], [2.45, 7.01, 3.42], [5.37, 8.83, 0.86], [4.5, 3.17, 0.9], [6.13, 10.17, 8.9], [6.27, 6.63, 5.84], [8.08, 4.53, 1.44], [6.3, 3.24, 3.25], [8.21, 8.73, 7.08], [8.88, 5.89, 6.56], [9.36, 0.42, 5.15], [1.64, 3.58, 5.32], [4.46, 7.94, 9.63], [5.39, 5.78, 2.03], [9.17, 7.76, 4.82], [6.77, 2.18, 0.25], [8.32, 4.16, 9.97], [0.92, 11.18, 4.63], [2.2, 8.06, 0.88], [3.7, 1.13, 2.26], [0.41, 3.92, 7.88], [5.71, 9.94, 5.71], [3.55, 10.0, 3.67], [1.47, 10.72, 1.01], [4.71, 4.4, 5.27], [4.37, 2.66, 7.56], [7.84, 7.91, 0.48], [6.68, 4.42, 7.61], [4.23, 5.84, 7.69], [2.91, 0.01, 7.45], [0.02, 6.75, 1.75], [10.0, 3.29, 3.78], [3.68, 7.85, 5.85], [0.36, 6.55, 6.02]], "Zr": [[6.53, 0.47, 10.13], [10.2, 7.78, 6.72], [0.54, 10.65, 8.69], [7.22, 9.88, 1.62], [5.96, 7.16, 11.04], [8.29, 5.62, 8.58]]}}, "density": {"method": "The volume that VASP's r²SCAN+rVV10 gave after the learned potential's quench.", "known_error": "It was 4% from the measured density (root mean square) in 45 oxide glasses and dense films.", "g_per_cm3": 5.27}, "thermal_conductivity": {"method": "Calculated by the harmonic theory of Allen and Feldman, in r²SCAN+rVV10 without spin, by our plane-wave PAW DFT code. That relaxed the cell's atoms again at its volume, to 0.003 eV/Å, and found its force constants by perturbation theory, at 500 eV and Γ. They were interpolated to 4×4×4 wavevectors, with the long-ranged forces of the Born charges. A mode's diffusivity sums its couplings to the others by the heat flux, and we gave that sum's delta function a Gaussian's standard deviation of 1.1 meV, which is four spacings of the lower half of the modes. The modes have Bose–Einstein statistics, and the structure is frozen at every temperature. Anharmonicity, the long free paths of sound waves, any electrons' heat and a film's interfaces are left out.", "known_error": "It usually reads low, and it failed its check on films. For about 55 bulk oxide glasses at room temperature, it gave a median 0.8 of the measured value, and 0.65 to 1.1 for eight in ten. About a quarter of those were measured as diffusivities, which we multiplied by our own heat capacities. For 19 oxide and nitride films the median was 0.8 too, but that range was 0.5 to 1.6, and it predicted the changes between one laboratory's films no better than assuming none. In–Zn and In–Ga–Zn oxides read 0.45 to 0.75, and no oxide of Hf or Zr could be checked. Other temperatures are nearly unchecked, and the cold values can be much lower still, as Si₃N₄'s was at 100 K.", "at_300_k_w_per_m_k": 0.734, "along_x_y_and_z_at_300_k_w_per_m_k": [0.697, 0.725, 0.779], "by_temperature_w_per_m_k": {"100 K": 0.373, "150 K": 0.515, "200 K": 0.616, "250 K": 0.685, "300 K": 0.734, "400 K": 0.792, "500 K": 0.825, "600 K": 0.844}}, "dielectric_response": {"method": "Perturbation theory in r²SCAN+rVV10 by our DFT code, on a shifted 2×2×2 mesh, with the ions' part from the harmonic modes at Γ. One soft mode can dominate that part in a cell.", "known_error": "These weren't themselves checked against measurements. In 356 oxide cells both constants were a median 2% above those of a method in VASP, whose static constant erred by about 25% against measured oxides. That one was 1.6 to 1.8 times too high for five of nine films with much La or Zr, and only 0.4 to 0.6 of the four highest measured constants, those of Nb₂O₅, SrTa₂O₆, LaLuO₃ and a bismuth borate.", "electronic_dielectric_constant": 4.22, "static_dielectric_constant": 19.4, "mean_born_charges_e": {"Al": 2.73, "La": 4.03, "N": -2.89, "O": -2.42, "Zr": 4.36}}, "run_times": ["r²SCAN+rVV10 relaxation, perturbation theory with a field and Allen–Feldman sums in our DFT code (96 atoms): 561 s on 16 vCPUs (AMD EPYC)."]}